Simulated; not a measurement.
{"formula": "Ca2Au3Sn", "space_group": "Pmm2", "property": "relaxed structure and formation energy", "method": {"name": "r²SCAN", "program": "dft", "known_error": "On alloys and other crystals with few anions or none in our tests, it missed measured formation enthalpies by 0.05 eV per atom and volumes by 1.5% on average. Its competing phases and elements may have used any of our builds. Put on one zero, their energies agreed within 0.13 meV per atom in nine of ten, but about one magnetic run in fifty ended in another state."}, "notes": ["A learned potential took the relaxation's first steps, and DFT finished it. No distortion of lower symmetry was looked for, except any that an order of spins or orbitals brings, so the crystal may be unstable against one.", "The values with spin–orbit coupling rest on a further run, with no atom moved. All the others leave it out.", "The hull is built from a list of measured and predicted phases of these elements, in the same method. Most of those were relaxed by a learned potential and then loosely by DFT, which in a few left the potential's cell as it was.", "In our tests the cohesive energies of 22 transition metals missed by 0.4 eV per atom on average, and a compound carries its elements' errors in proportion.", "The states at the Fermi level are averaged over about 0.1 eV.", "A label such as Ca1 counts that element's sites, in the structure's order.", "The formation energy is relative to fcc Ca, fcc Au and grey Sn.", "Our list of phases has no other structure of this formula, so none was compared.", "r²SCAN puts grey tin, the reference for Sn, about 0.1 eV per atom too far below white tin, the metal (against the real difference in Mehl et al., arXiv:2010.07168). So a metal's formation energy can be about 0.1 eV too high for each Sn atom, as our fit to measured intermetallics also finds, with a wide scatter. That changes its energy above the hull only where elemental Sn is a competing phase."], "structure": {"cell": {"a": 3.58, "b": 4.762, "c": 8.194}, "sites": [["Ca", "1a", 0, 0, 0], ["Ca", "1b", 0, 0.5, 0.4515], ["Au", "1c", 0.5, 0, 0.3123], ["Au", "1c", 0.5, 0, 0.6493], ["Au", "1d", 0.5, 0.5, 0.1353], ["Sn", "1d", 0.5, 0.5, 0.8003]], "relaxed_in": "r²SCAN", "before_relaxation": {"source": "a guess, made by putting other elements into a known structure and scaling its cell", "space_group": "Pmm2", "cell": {"a": 3.689, "b": 4.714, "c": 8.159}, "sites": [["Ca", "1a", 0, 0, 0], ["Ca", "1b", 0, 0.5, 0.4797], ["Au", "1c", 0.5, 0, 0.3306], ["Au", "1c", 0.5, 0, 0.6784], ["Au", "1d", 0.5, 0.5, 0.1366], ["Sn", "1d", 0.5, 0.5, 0.813]]}}, "values": {"formation_energy_eV_per_atom": -0.754, "energy_above_hull_meV_per_atom": 29, "cohesive_energy_eV_per_atom": 3.7, "band_gap_eV": 0.0, "states_at_fermi_level_per_eV_per_atom": 0.38, "unenhanced_sommerfeld_coefficient_mJ_per_K2_per_mol_of_atoms": 0.9, "density_g_per_cm3": 9.39, "volume_Å3_per_atom": 23.28, "magnetic_order": "none", "formation_energy_with_spin_orbit_eV_per_atom": -0.758, "band_gap_with_spin_orbit_eV": 0.0, "states_at_fermi_level_with_spin_orbit_per_eV_per_atom": 0.4, "dimensions_of_bonding": 3, "is_polar": true, "nearest_neighbours_Å": {"Au–Sn": 2.68, "Au–Au": 2.76, "Ca–Au": 3.12}, "neighbours": {"Ca1": "8 Au (2 at 3.12, 4 at 3.18 and 2 at 3.39 Å), 4 Sn at 3.40 Å and 2 Ca at 3.58 Å", "Ca2": "10 Au (2 at 3.15, 4 at 3.19 and 4 at 3.39 Å), 2 Sn at 3.37 Å and 2 Ca at 3.58 Å", "Au1": "5 Au (1 at 2.76, 2 at 2.79 and 2 at 3.58 Å) and 6 Ca (2 at 3.12 and 4 at 3.19 Å)", "Au2": "2 Sn at 2.68 Å, 1 Au at 2.76 Å and 6 Ca at 3.39 Å", "Au3": "1 Sn at 2.75 Å, 2 Au at 2.79 Å and 6 Ca (2 at 3.15 and 4 at 3.18 Å)", "Sn": "3 Au (2 at 2.68 and 1 at 2.75 Å) and 6 Ca (2 at 3.37 and 4 at 3.40 Å)"}, "shortest_distances_of_other_pairs_Å": {"Sn–Sn": 3.58}, "lowest_mixture_of_other_formulas": [{"formula": "CaAu2", "space_group": "Imma", "share_of_atoms": 0.5, "formation_energy_eV_per_atom": -0.763, "structure_is_from": "the Materials Project"}, {"formula": "CaAuSn", "space_group": "Pnma", "share_of_atoms": 0.5, "formation_energy_eV_per_atom": -0.802, "structure_is_from": "the Materials Project"}], "energy_above_that_mixture_meV_per_atom": 29}, "notes_on_the_results": {"notes": ["No lower state came from starting with parallel spins."]}, "run_times": {"relaxation_and_ground_state": ["The learned potential PET-MAD, first guess at the structure, which DFT may not use (6 atoms): 11 s on 4 vCPUs (AMD EPYC).", "r²SCAN single point, 5 runs (6 atoms): from 10 s (210 k-points, light settings) to 26 s (630 k-points) on 4 vCPUs (AMD EPYC), summing to 85 s.", "r²SCAN relaxation (6 atoms, 288 k-points, 5 steps): 23 s on 4 vCPUs (AMD EPYC).", "r²SCAN relaxation (6 atoms, 630 k-points, 5 steps): 15 s on 16 vCPUs (AMD EPYC).", "r²SCAN single point with band energies (6 atoms, 336 k-points, bands at 258 k-points): 11 s on 16 vCPUs (AMD EPYC).", "r²SCAN single point with density of states (6 atoms, 128 k-points, 1,024-point k-mesh for the density of states): 28 s on 4 vCPUs (AMD EPYC).", "r²SCAN+SOC single point with density of states (6 atoms, 128 k-points, 1,024-point k-mesh for the density of states): 26 s on 16 vCPUs (AMD EPYC).", "Together these used 24 vCPU-minutes."]}}